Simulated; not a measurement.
{"formula": "LuMg", "space_group": "Pm-3m", "property": "phonon-limited electrical resistivity", "method": {"name": "An attempt at harmonic phonons and their coupling to the electrons by linear response in r²SCAN, without spin–orbit coupling, and then at the Boltzmann equation, whose result our own script scales to the converged plasma energy", "program": "dft"}, "notes": ["The DFT code relaxed the crystal again in r²SCAN, where its volume is the same. Linear response gave its harmonic phonons and their coupling to the electrons, on a mesh that stands for a supercell 16 Å wide. The electrons' smearing of 0.4 eV, with which the phonons were calculated, can hide a weak charge-density wave. For the sums over the Fermi surface, the phonons and their coupling were interpolated onto a much denser mesh."], "caution": "Some of these results are doubtful; see the notes after them.", "values": {"resistivity_300K_microohm_cm": null}, "structure": {"cell": {"a": 3.718}, "sites": [["Lu", "1a", 0, 0, 0], ["Mg", "1b", 0.5, 0.5, 0.5]], "relaxed_in": "r²SCAN", "starting_structure": "a measured one from the Crystallography Open Database"}, "ground_state": {"method": "r²SCAN", "program": "dft", "energy_above_hull_meV_per_atom": 0, "magnetic_order": "none"}, "notes_on_the_results": {"notes": ["No value is given. Its Fermi surface has features that are too fine for the mesh. There were 5 runs, in which the phonons' mesh, the k-points and the Fermi surface's mesh stood for supercells of the following widths. At 16, 47 and 116 Å, the Fermi surface wasn't well resolved, and λ was 0.41. At 16, 47 and 158 Å, the same happened. At 16, 47 and 210 Å, the same happened. At 16, 47 and 273 Å, the same happened. At 16, 47 and 358 Å, the same happened. No larger mesh was tried, by our limits on a calculation's memory and time.", "The run's numbers follow all the same. They may be far off.", "By the Boltzmann equation, phonons give a perfect crystal 19.2 μΩ cm at 300 K.", "Carriers, in r²SCAN: a plasma energy of 4.96 eV, 1.13 states per eV per atom at the Fermi level, and a root mean square speed of 0.46 × 10⁶ m/s. The density of states is averaged over much less than 0.1 eV, and a mean over that range differs from it.", "Scattering: λ = 0.41, and λ_tr = 0.50 with each collision counted by how much it turns the current. Half of λ_tr comes from phonons under 8.7 meV. The lifetime, by Drude's formula, is 10.3 fs.", "In μΩ cm, the resistivity is 1207 λ_tr over the square of the plasma energy in eV, times 0.97 for how fully 300 K excites the phonons, and times 0.80 for the rest: the current favours the states that scatter least, and the bands change within kT of the Fermi level. With only the temperature and the phonons' excitation changed, as in Ziman's formula, it rises by 0.355% per K at 300 K, and falls to 3.57 μΩ cm at 77 K, where that formula errs high. Half of the resistivity at 77 K comes from phonons under 7.8 meV.", "The mean free path, weighted by the current, is 6.30 nm. A square wire 8 nm wide along an edge of the cubic cell would have 32.2 μΩ cm, if its walls scatter every electron diffusely. Wires in other directions may differ: in our two tests on cubic metals, they gave up to 7% more in NiAl, and about twice as much in ReO₃.", "By Drude's formula, the resistivity is scaled from the plasma energy on the Fermi surface's mesh to the converged one. The mean free path isn't scaled, and its change with the mesh isn't given. With an eighth of the points on the mesh for the Fermi surface, the resistivity comes out within 1%, and the wire's differs by under 1%. The density of states on the mesh for the Fermi surface is 16% above the converged one, so λ is probably about as much too high. The figure that is given for the states at the Fermi level is the converged one, and not the mesh's. These numbers are from the run at 16, 47 and 358 Å. At q = (0.5, 0, 0) and q = (0.5, 0.5, 0) in the reciprocal axes of the cell that is given, where a distortion would double the primitive cell, the phonons are merely interpolated, so an instability there could be missed.", "The Fermi level lies on a narrow peak, where the density of states is 26% above its mean over about 0.2 eV either way. The smeared phonons don't feel that peak, and scattering would wash it out, so λ may be too high. Spin fluctuations are left out, and if they are strong here they would add to the resistivity.", "The remaining notes are on the crystal's structure and ground state.", "Learned potentials relaxed some other structures of this formula and put them higher, and DFT didn't calculate them, so one may still be lower."], "on_the_method": {"known_error": "In our tests it gave 0.35 to 1.6 times the measured resistivities of 37 compounds, and typically 0.85 times. Those runs had passed the checks that this one failed."}}, "run_times": {"this_property": ["r²SCAN single point (2 atoms, 256 k-points): 4 s on 4 vCPUs (Intel Xeon).", "r²SCAN relaxation, 2 runs (2 atoms): 8 s (2,048 k-points, 3 steps) and 11 s (4,394 k-points, 2 steps) on 4 vCPUs (Intel Xeon).", "r²SCAN DFPT electron–phonon coupling with its ground state, Boltzmann resistivity and Eliashberg equations, 3 runs (2 atoms, 1,458 k-points, 54-point q-mesh): from 2.1 min (21,296-point fine k- and q-mesh) to 4.6 min (54,000-point fine k- and q-mesh) on 16 vCPUs, summing to 10 min.", "r²SCAN DFPT electron–phonon coupling with its ground state, Boltzmann resistivity and Eliashberg equations, 2 runs (2 atoms, 1,458 k-points, 54-point q-mesh): 7.7 min (281,216-point fine k- and q-mesh) and 39 min (628,864-point fine k- and q-mesh) on 60 vCPUs (Intel Xeon).", "Together these used 49 vCPU-hours."]}}